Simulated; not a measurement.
{"formula": "LiMnF5", "space_group": "Pmmn", "property": "band gap", "method": {"name": "HSE06, without phonons or spin–orbit coupling", "program": "dft", "known_error": "In our tests on 44 magnetic insulators of 3d metals, HSE06 missed the measured gap, mostly an edge of absorption, by 0.7 eV on average, and was usually too wide."}, "notes": ["Whether the gap is direct is judged in the zone of the magnetic cell, which is twice as large as the crystal's primitive cell and folds its bands.", "Excitations within a partly filled d shell can absorb light far below this gap.", "The remaining notes are on the crystal's structure and ground state.", "r²SCAN+U can choose the wrong magnetic order, or give one to a crystal that really has none."], "structure": {"origin_choice": 2, "cell": {"a": 6.554, "b": 7.02, "c": 3.719}, "sites": [["Li", "2a", 0.25, 0.25, 0.0596], ["Mn", "2b", 0.25, 0.75, 0.2494], ["F", "2b", 0.25, 0.75, 0.7513], ["F", "4e", 0.25, 0.0037, 0.2523], ["F", "4f", 0.0225, 0.25, 0.7482]], "relaxed_in": "r²SCAN+U (U = 1.7 eV on Mn)", "starting_structure": "a calculated one from the Materials Project"}, "values": {"band_gap_eV": 3.76, "gap_type": "direct", "least_direct_gap_eV": 3.76, "sizes_of_the_largest_moments_within_atomic_spheres_μB": {"Mn": 2.47}}, "ground_state": {"method": "r²SCAN+U", "program": "dft", "energy_above_hull_meV_per_atom": 36, "band_gap_eV": 2.21, "magnetic_order": "antiferromagnetic"}, "notes_on_the_results": {"notes": ["The remaining notes are on the crystal's structure and ground state.", "Another structure of this formula, one from the Materials Project in space group P-1, lies 14 meV per atom below the crystal."]}, "run_times": {"this_property": ["HSE06 single point with band energies (28 atoms, 3×3×3 k-mesh, bands at 7 k-points, spin-polarised): 66 s on 16 vCPUs (Intel Xeon)."]}}